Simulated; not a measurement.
{"formula": "RuIrPdPt", "space_group": "P4mm", "property": "Mössbauer parameters", "of": {"nucleus": "193Ir"}, "method": {"name": "r²SCAN", "program": "dft", "known_error": "These runs use's own PAW data, which differ from the ground state's."}, "notes": ["Spin–orbit coupling is left out, which can move the gradients at and beside Ir and Pt. In our tests it moved some heavy elements' by next to nothing, and Bi's in Bi₂Se₃ by over half."], "structure": {"cell": {"a": 2.722, "c": 7.804}, "sites": [["Ru", "1a", 0, 0, 0], ["Ir", "1b", 0.5, 0.5, 0.2267], ["Pd", "1a", 0, 0, 0.4844], ["Pt", "1b", 0.5, 0.5, 0.75]], "relaxed_in": "r²SCAN", "starting_structure": "a calculated one from the Alexandria database"}, "values": {"sites": {"Ir": {"isomer_shift_mm_per_s": 0.57, "quadrupole_splitting_mm_per_s": 0.06, "Vzz_1e21_V_per_m2": 0.36, "asymmetry": 0, "Vzz_axis": "along c"}}}, "ground_state": {"method": "r²SCAN", "program": "dft", "energy_above_hull_meV_per_atom": 17, "magnetic_order": "none"}, "notes_on_the_results": {"notes": ["The parameters are for atoms at rest. Velocities are for the γ ray of 73 keV. The splitting has the sign of eQVzz, for the ground level's tabulated quadrupole moment Q of +751 mb (Stone, IAEA, INDC(NDS)-0833, 2021).", "At Ir, a coarser mesh of k-points changes the quadrupole splitting by 0.01 mm/s.", "By Löwdin's projections in the DFT code, Ir's d orbitals hold 7.82 electrons, and dxy + dx²−y² − (dxz + dyz)/2 − dz² is −0.03, with z along the axis of Vzz. These counts move charge from anions to cations, so they compare only between sites with like neighbours, and to about 0.03 electron. A positive imbalance makes Vzz more positive, but uneven p orbitals, which aren't counted, often outweigh it.", "The isomer shift is against Ir metal, from the density at the nucleus by a straight line that is fitted to the measured shifts of 7 sites. So few sites make the known error itself unsure, and five of them are complex ions, which we calculated in salts of our own choice."]}, "run_times": {"this_property": ["r²SCAN single point with electric field gradients (4 atoms, 16,820 k-points): 92 s on 4 vCPUs (Intel Xeon).", "r²SCAN single point with electric field gradients on a coarser k-mesh as a check (4 atoms, 6,776 k-points): 66 s on 4 vCPUs (Intel Xeon).", "r²SCAN single point (4 atoms, 3,468 k-points): 36 s on 4 vCPUs (Intel Xeon).", "Together these used 13 vCPU-minutes."]}}